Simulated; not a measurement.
{"property": "capture of carriers at a defect's level", "host": "anatase TiO₂", "formula": "TiO2", "space_group": "I4_1/amd", "defect": "Bi on a site of Ti", "symbol": "Bi_Ti", "level": "(0/-1)", "series": ["Capture at the levels of Bi_Ti in anatase TiO₂", "Capture at the (0/-1) level of Bi_Ti in anatase TiO₂, alone and with a neighbouring defect", "Capture at the (0/-1) level of defects on a site of Ti in anatase TiO₂", "Capture at the (0/-1) level of Bi on a cation's site, in several hosts"], "method": "Every value is calculated by DFT, and not measured, in our plane-wave PAW DFT code. Each is under its method's name: the screened hybrid HSE06; DD-r²SCAN, which is r²SCAN with a share of 1/ε∞ = 0.166 of unscreened exact exchange; the middle-range hybrid HISS; or plain r²SCAN, whose gap is too narrow. The cell has 162 sites, on r²SCAN's lattice, with one mean-value k-point and smooth cutoffs centred on 510 eV (HSE06 and HISS) and 540 eV (DD-r²SCAN and r²SCAN). Each charge's start came from a search of many sites, shapes and spins in r²SCAN and HSE06. HSE06 relaxed those starts. To find two states that a downhill path joins, one charge's structure is then given the other charge and relaxed. Each method relaxed both states at those spins, and followed each along the line through the minima, with closed shells kept unpolarised. Lower electronic states were searched for at both minima's structures, and not at the other points. The points take a looser SCF tolerance than the default, which moved a test's energy by under 0.2 meV. Where the carrier leaves its orbital on the defect, the difference of the two curves is extended as a straight line. Levels have Kumagai and Oba's correction (Phys. Rev. B 89, 195205), and count from that method's own band edges. The ions beyond the cell are added, as a second vibration that a point charge displaces, to the relaxation energies, Huang–Rhys factors, light, barriers and cross-sections. Cross-sections follow Alkauskas, Yan and Van de Walle (Phys. Rev. B 90, 075202), on each method's anharmonic curves. All take HSE06's electron–phonon coupling with the bands within 26 meV of the edge, uncorrected for the cell's charge, and a point charge's Sommerfeld factor at HSE06's harmonic mean mass. That analysis is by our own code. There is no spin–orbit coupling, dispersion term, vibrational entropy or narrowing of the gap by vibrations.", "lab_check": {"result": "This kind missed most of the marks that were set before it was compared with measurements. Only its levels passed. The figures are HSE06's, mostly for Si, Ge and GaN, and no gate oxide or silicon nitride was checked.", "levels": "Passed in HSE06 and DD-r²SCAN, and missed in the other two. 55 of 57 were found, and missed by 0.13 eV on average (10% of the gap), and by up to 0.67. DD-r²SCAN's missed by 0.13, HISS's by 0.18 and r²SCAN's by 0.28. Differences within a host missed by 0.14 eV, which is 90% of their mean size, though those over 0.2 eV had the right sign in 93% of pairs. The only three in oxides (Ga₂O₃ and ZnO) were all about 0.4 eV too shallow (34 to 71% of their depth). HSE06's gaps of GaN and AlN are 8% too narrow, and the other hybrids' 5 to 16% too wide. Oxides' gaps may be further off.", "relaxation_energies": "Missed. 20 were too large by 0.17 eV on average (53% of the measured mean), as an offset and not a factor, and the other hybrids' were larger still. In GaN about 0.07 eV of that comes from how the measured ones are defined. Changes within a host were good to 28%, and those over 0.1 eV had the right sign in 96% of pairs. Ten phonon energies were 37% too low, largely as they leave out the ions beyond the cell.", "light": "Missed. All 16 energies were too low, by 0.45 eV on average (17%; DD-r²SCAN's missed by 12% and HISS's by 11%) and by up to 1.3 in ZnO, though changes over 0.2 eV within a host all had the right sign. Ten widths in GaN were within 11% on average, but their order was unreliable.", "cross_sections": "Missed badly. 30 of 44 got a value. The 16 that release under three times their relaxation energy were off by a median factor of 10, and by up to 10⁵. The other 14 were off by a median factor of about 6,000, and by up to 10¹⁰ or more, nearly all too low, as were all 7 at attractive centres.", "barriers": "Missed. The cross-sections' own had a value for only 11, which missed by 0.02 eV on average, or as much as their size. Of the 16 classical barriers on the curves, 8 were under 0.1 eV, and the rest were 0.12 to 2.3 eV. So a high barrier or a small cross-section here doesn't show that the real capture is slow."}, "known_error": "A random sample, of 69 levels of 25 defects, was repeated in HSE06 in a cell about twice as large, at one k-point. In gaps over 2 eV the levels moved by 0.3% of the gap on average, the relaxation energies by 1.5% of their mean and the barriers by 5% of theirs. In narrower gaps those were 1.3%, 7% and 27%, the last mostly in a few cases. Cross-sections typically moved under twofold, but at worst by over 10⁵ (in Ge). By the later, fuller set of those repeats, about one in nine distances between the minima, and one in seven Huang–Rhys factors, moved by 10% or more. Searching 26 crossings in all coordinates changed their barriers by about 20% of their mean, and lowered 5 by over 0.1 eV. In a small cell, VASP's HSE06 repeated 172 sums of the two relaxation energies to 0.3% of their mean in the wider gaps, and to 0.5% in the narrower. In one more it ended in another electronic state, and was 55% higher. A barrier that rests on an extended curve is rough. Searching 47 defects again, with three times the random moves, found a state that was over 0.1 eV lower at 5 of their 154 stable charges (3%), all in oxides.", "definitions": "Q is the mass-weighted distance along the straight line from the higher charge's minimum (x = 0) to the lower's (x = 1). A charge's relaxation energy is its energy at the other's structure above its own minimum. Its phonon energy is from the cell's curvature along Q about that minimum, and its Huang–Rhys factor counts the phonons in its relaxation. A barrier on the curves is the least classical energy at which the two states meet, with the carrier at its band's edge. Tunnelling or a crossing off the line can make a real activation energy far lower, and a repulsive centre's field adds to it. Marcus's is (released − λ)²/4λ, for the mean relaxation energy λ, where the two are within twofold. A capture is inverted if it releases more than the final charge's relaxation energy. Light's energies are vertical ones, between the level and that band's edge. They're given where they lie in the gap and both charges keep the carrier on the defect, and don't show that it glows. A width is at half height, for a Gaussian. It takes one vibration along the line for all those in the cell, and so is narrower than they would give wherever soft and stiff ones both take part. A cross-section is for direct capture by many phonons alone, into one final structure, and is the coefficient over √(3kT/m), with the density-of-states mass. It leaves out capture through excited or hydrogen-like states, other vibrations, Auger capture and light, so a real one can be far larger. The carrier is taken to be in its band, though many oxides trap holes by themselves. A host's atom between the sites, with an empty site beside it, has sometimes just swung aside by about 1 Å, with its bonds whole. A small v is a vacancy.", "notes_with_values_in_HSE06_unless_they_name_another_method": ["In this host HSE06 traps a hole with no defect, about 0.51 eV from its band's edge. So a defect binds one only by as much as its level is deeper than that.", "Some of these results are doubtful; see the notes after them."], "band_gap_eV": {"HSE06": 3.68, "DD-r²SCAN": 3.97, "HISS": 4.47, "r²SCAN": 2.52}, "level_above_valence_band_eV": {"HSE06": 2.34, "DD-r²SCAN": 2.53, "HISS": 2.91, "r²SCAN": 1.69}, "distance_between_the_minima_u½Å": {"HSE06": 1.56, "DD-r²SCAN": 1.51, "HISS": 1.54, "r²SCAN": 1.43}, "longest_move_of_an_atom_Å": {"HSE06": 0.12, "DD-r²SCAN": 0.12, "HISS": 0.12, "r²SCAN": 0.11}, "part_of_each_relaxation_energy_from_ions_beyond_the_cell_eV": 0.24, "states": [{"charge": 0, "net_spin_μB": 1, "structure_in_HSE06": "One Bi lies on a 6-fold site of Ti, with 6 O at 2.11 to 2.18 Å.", "relaxation_energy_eV": {"HSE06": 0.9, "DD-r²SCAN": 0.9, "HISS": 1.02, "r²SCAN": 0.77}, "phonon_energy_meV": {"HSE06": 49, "DD-r²SCAN": 50, "HISS": 54, "r²SCAN": 47}, "Huang_Rhys_factor": {"HSE06": 16.0, "DD-r²SCAN": 16.0, "HISS": 17.0, "r²SCAN": 14.0}}, {"charge": -1, "net_spin_μB": 0, "structure_in_HSE06": "One Bi lies on a 6-fold site of Ti, with 6 O at 2.18 to 2.30 Å.", "relaxation_energy_eV": {"HSE06": 0.93, "DD-r²SCAN": 0.92, "HISS": 1.05, "r²SCAN": 0.78}, "phonon_energy_meV": {"HSE06": 49, "DD-r²SCAN": 50, "HISS": 53, "r²SCAN": 47}, "Huang_Rhys_factor": {"HSE06": 16.0, "DD-r²SCAN": 16.0, "HISS": 18.0, "r²SCAN": 14.0}}], "electron_capture": {"reaction": "Bi_Ti(0) + e⁻ → Bi_Ti(-1)", "centre": "neutral", "energy_released_eV": {"HSE06": 1.34, "DD-r²SCAN": 1.44, "HISS": 1.55, "r²SCAN": 0.84}, "barrier_rests_on_an_extended_curve_in": "r²SCAN", "barrier_on_the_curves_eV": {"HSE06": 0.05, "DD-r²SCAN": 0.08, "HISS": 0.06, "r²SCAN": 0.0}, "Marcus's_barrier_eV": {"HSE06": 0.05, "DD-r²SCAN": 0.08, "HISS": 0.06, "r²SCAN": 0.0}, "emitted_light_eV": {"HSE06": 0.41, "DD-r²SCAN": 0.52, "HISS": 0.5, "r²SCAN": 0.05}, "absorbed_light_that_frees_the_carrier_eV": {"HSE06": 2.24, "DD-r²SCAN": 2.35, "HISS": 2.57, "r²SCAN": 1.6}, "doubts_on_the_cross_section": "The coupling along the line is very weak, as it is where symmetry forbids it, so other vibrations, or a band just past the edge, may carry the capture. With the coupling at Bi_Ti(0) instead, HSE06 gives 1.8e-20 cm².", "direct_multiphonon_cross_section_at_300_K_cm²": {"HSE06": 3.8e-19, "DD-r²SCAN": 2e-19, "HISS": 2.5e-19, "r²SCAN": 8.7e-19}, "its_range_among_the_hybrids_in_decades": 0.3, "in_HSE06": {"coupling_eV_per_u½Å": 0.0004, "coupling_taken_at": "Bi_Ti(-1)", "Sommerfeld_factor_at_300_K": 1.0, "coefficient_at_300_K_cm³_per_s": 4.8e-12, "cross_section_cm²": {"150 K": 4.7e-19, "450 K": 3.6e-19}, "its_activation_energy_near_300_K_eV": 0.0}}, "hole_capture": {"reaction": "Bi_Ti(-1) + h⁺ → Bi_Ti(0)", "centre": "attractive", "energy_released_eV": {"HSE06": 2.34, "DD-r²SCAN": 2.53, "HISS": 2.91, "r²SCAN": 1.69}, "barrier_rests_on_an_extended_curve_in": "r²SCAN", "Marcus's_barrier_eV": {"HSE06": 0.55, "DD-r²SCAN": 0.72, "HISS": 0.85, "r²SCAN": 0.27}, "emitted_light_eV": {"HSE06": 1.44, "DD-r²SCAN": 1.63, "HISS": 1.89, "r²SCAN": 0.92}, "its_width_at_0_K_eV": {"HSE06": 0.54, "DD-r²SCAN": 0.55, "HISS": 0.59, "r²SCAN": 0.51}, "absorbed_light_that_frees_the_carrier_eV": {"HSE06": 3.27, "DD-r²SCAN": 3.45, "HISS": 3.96, "r²SCAN": 2.47}, "doubts_on_the_cross_section": "The coupling along the line is very weak, as it is where symmetry forbids it, so other vibrations, or a band just past the edge, may carry the capture. An attractive centre often captures much faster through its hydrogen-like states.", "direct_multiphonon_cross_section_at_300_K_cm²": {"HSE06": 3e-22, "DD-r²SCAN": 2.1e-23, "HISS": 1.4e-24, "r²SCAN": 9.2e-20}, "its_range_among_the_hybrids_in_decades": 2.3, "in_HSE06": {"coupling_eV_per_u½Å": 0.0009, "coupling_taken_at": "Bi_Ti(0)", "Sommerfeld_factor_at_300_K": 4.2, "coefficient_at_300_K_cm³_per_s": 2.8e-15, "cross_section_cm²": {"150 K": 2.1e-22, "450 K": 8e-22}, "its_activation_energy_near_300_K_eV": 0.04}}, "agreement_between_methods": {"the_level_lies": {"in the gap's upper half": "HSE06, DD-r²SCAN, HISS and r²SCAN"}, "the_lower_barrier_on_the_curves_is": {"the electron's": "HSE06, DD-r²SCAN, HISS and r²SCAN"}, "the_electron's_capture_is": {"inverted": "HSE06, DD-r²SCAN, HISS and r²SCAN"}, "the_hole's_capture_is": {"inverted": "HSE06, DD-r²SCAN, HISS and r²SCAN"}, "range_of_λ_among_the_hybrids_as_percent_of_its_mean": 13}, "atoms_in_HSE06": {"orbital_that_takes_the_carrier": "By Löwdin's projections at x = 0.5 and one k-point, which can make like atoms differ, it has 27% on Bi1 (mostly s), 7% on O5 (mostly p), 7% on O6 (mostly p), 6% on O4 (mostly p), 6% on O3 (mostly p) and 6% on O2 (mostly p), and 2% on the half of the atoms that is furthest from the defect.", "bonds_and_near_distances_that_change_most_Å_from_0_to_-1": ["O5–Bi1 2.181 → 2.298", "O6–Bi1 2.181 → 2.297", "Ti2–O8 1.951 → 2.046", "Ti1–O7 1.951 → 2.046", "O6–Ti2 1.968 → 1.884", "Ti1–O5 1.968 → 1.885"], "columns": "atom | place at x = 0, in Å from the defect's middle | move to x = 1, in Å | moments at x = 0 and 1, in μB | Bader charges likewise", "nearest_atoms": ["Bi1 | 0.00 0.00 0.00 | -0.01 0.01 0.00 | 0.22 0.00 | 2.42 2.14", "O1 | 2.04 0.00 0.55 | 0.04 -0.01 0.06 | 0.08 0.00 | -1.21 -1.22", "O2 | 0.00 -2.04 -0.55 | 0.01 -0.04 -0.06 | 0.08 0.00 | -1.21 -1.22", "O3 | -2.04 -0.01 0.55 | -0.06 -0.02 0.06 | 0.08 0.00 | -1.21 -1.22", "O4 | 0.01 2.04 -0.55 | 0.01 0.06 -0.06 | 0.08 0.00 | -1.21 -1.22", "O5 | 0.00 0.00 -2.18 | 0.01 0.00 -0.12 | 0.11 0.00 | -1.21 -1.22", "O6 | 0.00 0.00 2.18 | 0.00 -0.01 0.12 | 0.11 0.00 | -1.21 -1.22", "Ti1 | 0.00 -1.94 -2.51 | 0.01 0.07 -0.01 | 0.02 0.00 | 2.44 2.43", "Ti2 | 1.94 0.00 2.51 | -0.07 -0.01 0.01 | 0.02 0.00 | 2.44 2.43", "O7 | 0.00 -3.84 -2.05 | 0.00 -0.04 -0.04 | 0.01 0.00 | -1.21 -1.21", "O8 | 3.84 0.00 2.05 | 0.04 0.00 0.04 | 0.01 0.00 | -1.21 -1.21"]}, "curves_in_HSE06": {"columns": "x | Q in u½Å | the cell's energy in eV above its own minimum, of Bi_Ti(0) | of Bi_Ti(-1). Brackets mark a point that the curve leaves out, as one charge's electrons are changing their state there or before it, and a dash one that wasn't obtained.", "points": ["-3.63 | -5.65 | 8.642 | –", "-1.42 | -2.20 | 1.060 | –", "-0.93 | -1.44 | 0.600 | (2.316)", "-0.45 | -0.71 | 0.144 | 1.429", "0.00 | 0.00 | 0.000 | 0.684", "0.25 | 0.39 | 0.043 | 0.386", "0.50 | 0.78 | 0.169 | 0.172", "0.75 | 1.17 | 0.374 | 0.043", "1.00 | 1.56 | 0.657 | 0.000", "1.45 | 2.26 | 1.349 | 0.140", "1.94 | 3.01 | 2.326 | 0.598", "2.43 | 3.79 | (3.529) | 1.398", "2.96 | 4.61 | (4.803) | 2.598"]}, "host_crystal": {"primitive_cell_Å": ["-3.7775 0.0000 0.0000", "0.0000 -3.7775 0.0000", "1.8888 1.8888 4.7904"], "supercell_matrix": [[2, -1, 2], [1, -2, -2], [4, 1, 1]], "nearest_image_Å": 12.8, "means_over_directions_in_r²SCAN": {"optical_permittivity": 6.02, "static_permittivity": 47.8, "mean_longitudinal_optical_phonon_meV": 100}, "masses_of_one_band_and_valley_in_HSE06": {"electron": {"density_of_states": 0.86, "harmonic_mean": 0.61}, "hole": {"density_of_states": 1.5, "harmonic_mean": 1.4}}}, "notes_on_the_results": {"notes_with_values_in_HSE06_unless_they_name_another_method": ["Bi_Ti(0) is never the lowest charge (a negative U), by at least 0.29 eV: +1 and -1 are equal at 2.63 eV from the valence band's edge."]}, "run_times": ["HSE06 relaxation and search for lower electronic states in our DFT code, 3 runs (162 atoms): 31 to 44 s each on one H100.", "HSE06 in our DFT code: both charges' relaxations, the points of both curves, and the searches for lower electronic states (162 atoms): 192 s on one H100.", "HSE06 relaxation of the perfect supercell, and band edges in the primitive cell, in our DFT code (162 atoms): 15 s on one H100.", "HSE06 electron–phonon couplings with the band edges in our DFT code (162 atoms): 166 s on one H100.", "DD-r²SCAN in our DFT code: both charges' relaxations, the points of both curves, and the searches for lower electronic states (162 atoms): 244 s on one H100.", "DD-r²SCAN relaxation of the perfect supercell, and band edges in the primitive cell, in our DFT code (162 atoms): 18 s on one H100.", "HISS in our DFT code: both charges' relaxations, the points of both curves, and the searches for lower electronic states (162 atoms): 232 s on one H100.", "HISS relaxation of the perfect supercell, and band edges in the primitive cell, in our DFT code (162 atoms): 43 s on one H100.", "r²SCAN in our DFT code: both charges' relaxations, the points of both curves, and the searches for lower electronic states (162 atoms): 845 s on 32 vCPUs (Intel Xeon 6975P-C).", "r²SCAN relaxation of the perfect supercell, and band edges in the primitive cell, in our DFT code (162 atoms): 27 s on 32 vCPUs (AMD EPYC 9755)."]}